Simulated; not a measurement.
{"material": "amorphous SiO₂/largely crystalline HfO₂ with an oxide layer of 50% Eu and 50% Lu, at 10.9×10¹⁴ cations/cm²", "family": "thinner and thicker dipole layers between amorphous silica and largely crystalline hafnia", "design": {"dopant": "Eu", "codopant": "Lu", "share": 50, "cations": 12}, "added_cations_1e14_per_cm2": {"Eu": 5.44, "Lu": 5.44}, "method": "Learned potentials made this structure. NEP89 quenched the two films, and PET-MAD relaxed them, and then, with every mass set to 25 u, melted the middle of the stack at 5000 K, held it at 3200 K for 4.5 ps, cooled it to 1400 K in 9 ps and then to 100 K, and relaxed it. r²SCAN in VASP at 420 eV (PAW, Γ point, dipole correction) then relaxed it for up to 12 steps, towards 0.12 eV/Å. Atoms tagged 0 stayed where the potentials put them, and those tagged 2 moved as one body. A threshold shift is the vacuum step of a blank, which is the same stack with a layer of HfO₂, less this stack's. The learned potential is poor for open 4f shells, so it melted Y in place of Eu, and only the DFT relaxation tells the two apart. There Eu is trivalent, with its 4f electrons held in the core, so their levels are left out of the gap. Our DFT code has no PAW file of Eu, Gd or Yb with 4f in the core, so VASP calculated these cells. The undoped ones are our DFT code's. The blank's layer has as many cations as this one. What HSE06 adds to the blank is taken from a blank with eight. No cell was tested for whether bonds still join the silica to the hafnia.", "check_against_measurements": "At this dose the method failed its check. With La, Al and Y, mean shifts from the blank were 0.37 V off, where predicting no shift gives 0.29, though the three came out in the measured order. From the stack with no layer, which wasn't the check's zero, they were 0.20 V off. The measured values were interpolated or scaled from other doses, and the other elements and quantities are unchecked at this one. No measured shift was compared for Eu. No measured shift was compared for Lu.", "limits": "There is no silicon channel, gate metal or fixed charge, and the layer was put at the interface by hand. The potentials have no explicit long-range electrostatics. PET-MAD's energies favour large dipoles more than r²SCAN's do, so it probably exaggerates differences between layers. The slab's free faces can set its gap. The melt's height is fixed by an assumed volume for each oxide, which the added thickness mostly repeats.", "note": "This is one small glass. Its step scatters from glass to glass by 0.6 to 1.2 V, depending on the layer, so only the mean of many is a prediction. A state's shares are of its weight inside VASP's PAW spheres, and another division would give other shares.", "zero_of_the_shifts": "The blank only adds HfO₂ to HfO₂, which should shift nothing, yet its vacuum step lies 0.41 ± 0.05 V from that of the stack with no layer, for an unknown cause. So the zero of these shifts is unsure by about that much, and those from the blank were mostly more negative than the measured ones.", "threshold_shift_of_all_cells_V": {"mean": -0.545, "standard_error": 0.083, "cells": 128, "mean_from_the_stack_with_no_layer": -0.135}, "r2SCAN": {"vacuum_step_hafnia_less_silica_eV": 0.276, "slab_gap_eV": 3.789, "highest_filled_state_shares": {"O": 0.94, "Si": 0.0, "Hf": 0.06, "Eu": 0.0, "Lu": 0.0}, "lowest_empty_state_shares": {"O": 0.43, "Si": 0.28, "Hf": 0.05, "Eu": 0.14, "Lu": 0.09}, "threshold_shift_V": -1.685, "largest_force_left_eV_per_angstrom": 0.471, "dopants": {"Eu": {"effective_coordination_number": 5.25, "oxygen_bond_angstrom": 2.315, "share_of_its_oxygens_on_Si": 0.23, "share_of_its_oxygens_on_Hf": 0.7}, "Lu": {"effective_coordination_number": 4.86, "oxygen_bond_angstrom": 2.211, "share_of_its_oxygens_on_Si": 0.35, "share_of_its_oxygens_on_Hf": 0.52}}, "Si_O_Si_bridges": 43, "oxygens_on_one_Si": 10, "O_O_bonds": 0}, "structure_from_the_learned_potentials": {"cell_angstrom": [10.5, 10.5, 31.0], "elements": "O O Si O O O O O O O Si O O O Si Si O O Si Si O O Si Si O O Si O Si Si O Si Si Si Si Si O Si Si O Si O Si O O O O O Si O O O O O O Si O O O O O O O Si O O Si O O O O O Hf O O Hf O O O O O Hf Hf Hf O Hf O O O O Hf O O O Hf O O Hf Hf O O O O O O O Hf O O O Hf Hf Hf O O O O O O O O Hf O O O Hf Hf Hf O Hf O Hf O O Hf O O O O Hf Hf Hf O O Eu Eu O O O O O Lu Lu O O O Eu O Lu O O O O O Lu O O O Eu O Lu Lu Eu Eu", "tags": "010111010010110100001001011111000111000000000101000011110111110111111000211212212211112222212211112211211212211121122121221121121222211211221221111111111111111111111111111111", "positions_angstrom": [[8.918, 8.432, 8.614], [3.473, 1.045, 12.932], [9.775, 1.052, 7.381], [7.85, 9.966, 10.376], [5.998, 6.38, 12.624], [5.744, 0.595, 11.496], [4.837, 8.443, 8.212], [7.94, 8.548, 13.298], [6.283, 1.078, 8.828], [0.777, 1.049, 6.793], [7.482, 7.141, 12.564], [5.702, 6.305, 5.784], [1.169, 10.089, 10.441], [4.569, 7.034, 10.238], [7.134, 6.383, 6.656], [0.908, 8.887, 11.497], [3.78, 4.45, 5.529], [2.109, 9.531, 5.668], [1.842, 8.138, 6.51], [5.511, 2.351, 8.182], [9.993, 8.267, 11.008], [2.535, 3.349, 7.483], [4.111, 5.93, 6.18], [8.15, 3.619, 10.657], [6.579, 3.515, 7.96], [0.718, 9.295, 13.056], [0.606, 1.03, 10.11], [2.39, 5.808, 12.538], [3.764, 8.268, 11.038], [8.594, 8.522, 10.202], [4.159, 5.885, 7.804], [8.142, 3.76, 7.682], [2.794, 3.078, 9.052], [0.136, 2.981, 12.332], [2.738, 4.546, 11.622], [2.083, 5.996, 14.17], [8.94, 2.442, 7.081], [2.239, 0.499, 6.366], [9.228, 8.556, 7.024], [8.087, 7.658, 6.254], [5.133, 6.892, 8.647], [8.111, 5.044, 6.657], [3.501, 2.99, 6.218], [4.367, 2.756, 9.251], [4.866, 2.257, 6.708], [0.069, 1.549, 11.556], [2.849, 6.98, 5.861], [6.84, 4.44, 11.124], [3.508, 9.333, 8.542], [3.264, 0.193, 7.648], [6.653, 6.576, 8.198], [2.259, 8.384, 8.079], [7.644, 7.416, 10.932], [2.192, 7.921, 11.241], [1.694, 3.423, 12.191], [4.732, 0.053, 12.686], [0.204, 7.961, 6.566], [2.591, 4.422, 10.014], [7.778, 2.055, 10.723], [6.226, 3.893, 13.666], [4.394, 8.93, 12.388], [10.397, 2.678, 13.877], [8.663, 4.085, 9.193], [6.875, 0.753, 10.346], [3.722, 9.611, 10.091], [9.368, 3.864, 11.765], [5.836, 4.782, 12.369], [1.792, 1.966, 9.59], [2.565, 7.473, 14.578], [9.102, 10.183, 6.772], [2.8, 1.732, 5.436], [9.939, 0.973, 9.0], [10.332, 7.953, 25.138], [8.13, 5.031, 16.094], [2.013, 2.499, 20.874], [6.832, 2.705, 25.14], [1.326, 5.162, 21.838], [1.585, 3.998, 25.512], [3.332, 1.23, 23.75], [6.433, 7.473, 20.809], [10.33, 9.205, 23.554], [3.332, 2.704, 25.138], [7.149, 6.79, 16.656], [10.366, 9.976, 21.346], [8.885, 7.858, 16.262], [6.053, 10.255, 18.252], [8.582, 1.56, 25.564], [3.332, 6.481, 23.752], [6.833, 6.48, 23.752], [8.58, 9.248, 25.512], [8.582, 5.368, 24.039], [5.41, 1.719, 18.54], [10.333, 6.482, 23.748], [1.581, 1.558, 25.562], [0.951, 2.052, 18.977], [6.133, 7.567, 15.249], [2.633, 1.529, 15.505], [10.128, 3.255, 21.559], [3.332, 7.954, 25.139], [5.082, 1.558, 25.564], [1.774, 10.44, 21.873], [10.322, 1.353, 20.611], [10.331, 1.231, 23.752], [10.414, 3.948, 19.69], [4.888, 3.03, 16.378], [5.083, 6.808, 25.564], [6.628, 9.406, 21.331], [6.831, 9.204, 23.556], [10.331, 3.955, 23.558], [5.12, 0.06, 21.965], [6.265, 3.477, 17.901], [9.231, 1.434, 16.662], [6.833, 7.953, 25.139], [2.627, 0.764, 18.99], [2.889, 4.8, 15.001], [5.078, 3.999, 25.513], [8.578, 4.0, 25.514], [8.334, 2.571, 21.785], [6.832, 1.231, 23.752], [5.379, 4.978, 21.839], [8.584, 6.808, 25.564], [5.082, 0.118, 24.039], [8.488, 10.152, 21.998], [6.817, 3.924, 19.897], [3.332, 3.954, 23.554], [6.418, 3.148, 21.705], [7.45, 5.812, 20.396], [1.581, 0.118, 24.037], [8.708, 5.254, 21.787], [5.082, 5.368, 24.04], [5.081, 9.248, 25.512], [8.58, 0.119, 24.039], [6.832, 3.953, 23.556], [2.948, 5.945, 19.633], [3.618, 1.608, 17.283], [1.58, 9.249, 25.51], [4.618, 2.424, 21.215], [8.711, 6.308, 18.96], [3.332, 9.203, 23.555], [10.332, 2.704, 25.14], [3.378, 0.829, 20.915], [1.581, 5.368, 24.04], [1.581, 6.808, 25.564], [8.026, 1.933, 15.018], [4.23, 8.456, 15.491], [4.045, 2.932, 14.333], [2.629, 3.221, 18.13], [4.858, 9.515, 19.754], [6.552, 8.22, 17.97], [4.292, 4.197, 12.102], [7.705, 10.473, 16.964], [9.598, 4.629, 17.697], [2.68, 5.301, 17.314], [4.512, 10.241, 16.9], [0.49, 5.909, 14.445], [5.507, 10.45, 14.11], [7.555, 10.228, 14.728], [0.143, 2.808, 17.156], [1.096, 0.746, 14.124], [8.07, 2.858, 17.692], [3.764, 7.17, 17.186], [10.453, 8.424, 20.109], [7.57, 10.006, 19.653], [6.001, 5.532, 18.043], [0.73, 6.236, 20.011], [8.506, 6.12, 13.319], [9.968, 0.07, 15.235], [10.251, 0.403, 18.152], [3.268, 4.296, 21.203], [0.788, 5.894, 17.869], [9.847, 7.661, 14.311], [8.334, 3.944, 14.289], [4.682, 7.348, 19.087], [9.058, 8.991, 18.268]]}, "structure_after_r2SCAN": {"cell_angstrom": [10.5, 10.5, 31.0], "elements": "O O Si O O O O O O O Si O O O Si Si O O Si Si O O Si Si O O Si O Si Si O Si Si Si Si Si O Si Si O Si O Si O O O O O Si O O O O O O Si O O O O O O O Si O O Si O O O O O Hf O O Hf O O O O O Hf Hf Hf O Hf O O O O Hf O O O Hf O O Hf Hf O O O O O O O Hf O O O Hf Hf Hf O O O O O O O O Hf O O O Hf Hf Hf O Hf O Hf O O Hf O O O O Hf Hf Hf O O Eu Eu O O O O O Lu Lu O O O Eu O Lu O O O O O Lu O O O Eu O Lu Lu Eu Eu", "tags": "010111010010110100001001011111000111000000000101000011110111110111111000211212212211112222212211112211211212211121122121221121121222211211221221111111111111111111111111111111", "positions_angstrom": [[8.918, 8.432, 8.614], [3.316, 0.873, 12.774], [9.775, 1.052, 7.381], [7.824, 9.907, 10.376], [5.953, 6.307, 12.521], [5.682, 0.53, 11.42], [4.837, 8.443, 8.212], [7.999, 8.431, 13.199], [6.283, 1.078, 8.828], [0.777, 1.049, 6.793], [7.451, 7.041, 12.51], [5.702, 6.305, 5.784], [1.135, 9.975, 10.278], [4.572, 6.99, 10.219], [7.134, 6.383, 6.656], [0.903, 8.805, 11.384], [3.78, 4.45, 5.529], [2.109, 9.531, 5.668], [1.842, 8.138, 6.51], [5.511, 2.351, 8.182], [9.973, 8.164, 10.973], [2.535, 3.349, 7.483], [4.111, 5.93, 6.18], [8.164, 3.553, 10.645], [6.579, 3.515, 7.96], [0.775, 9.241, 12.924], [0.649, 0.968, 10.066], [2.399, 5.776, 12.515], [3.741, 8.191, 11.015], [8.568, 8.46, 10.196], [4.159, 5.885, 7.804], [8.142, 3.76, 7.682], [2.794, 3.078, 9.052], [0.184, 2.89, 12.311], [2.743, 4.526, 11.588], [1.921, 5.819, 14.124], [8.94, 2.442, 7.081], [2.239, 0.499, 6.366], [9.228, 8.556, 7.024], [8.087, 7.658, 6.254], [5.133, 6.892, 8.647], [8.111, 5.044, 6.657], [3.501, 2.99, 6.218], [4.367, 2.756, 9.251], [4.866, 2.257, 6.708], [0.148, 1.46, 11.524], [2.849, 6.98, 5.861], [6.84, 4.376, 11.042], [3.508, 9.333, 8.542], [3.264, 0.193, 7.648], [6.653, 6.576, 8.198], [2.259, 8.384, 8.079], [7.612, 7.331, 10.871], [2.172, 7.822, 11.13], [1.724, 3.381, 12.152], [4.656, -0.014, 12.598], [0.204, 7.961, 6.566], [2.553, 4.425, 9.979], [7.788, 1.985, 10.728], [6.278, 3.796, 13.558], [4.356, 8.832, 12.386], [10.478, 2.526, 13.84], [8.663, 4.085, 9.193], [6.862, 0.704, 10.331], [3.712, 9.565, 10.101], [9.394, 3.751, 11.745], [5.848, 4.705, 12.294], [1.841, 1.908, 9.561], [2.187, 7.325, 14.63], [9.102, 10.183, 6.772], [2.8, 1.732, 5.436], [9.939, 0.973, 9.0], [10.39, 7.676, 24.885], [7.94, 4.674, 16.113], [2.103, 2.183, 20.712], [6.889, 2.429, 24.887], [1.361, 4.912, 21.601], [1.642, 3.722, 25.259], [3.389, 0.953, 23.498], [6.574, 7.284, 20.58], [10.388, 8.928, 23.301], [3.39, 2.427, 24.885], [7.125, 6.606, 16.44], [10.441, 9.732, 21.133], [8.919, 7.521, 16.066], [6.177, 10.088, 18.053], [8.64, 1.283, 25.311], [3.389, 6.204, 23.499], [6.891, 6.203, 23.499], [8.638, 8.972, 25.259], [8.64, 5.091, 23.786], [5.621, 1.566, 18.205], [10.39, 6.206, 23.495], [1.638, 1.281, 25.309], [1.066, 1.798, 18.82], [6.071, 7.356, 15.043], [2.728, 1.343, 15.419], [10.138, 3.003, 21.342], [3.39, 7.677, 24.886], [5.139, 1.281, 25.311], [1.842, 10.144, 21.633], [10.404, 1.113, 20.41], [10.389, 0.955, 23.499], [10.526, 3.689, 19.485], [4.927, 3.001, 16.239], [5.14, 6.531, 25.311], [6.724, 9.197, 21.115], [6.889, 8.927, 23.303], [10.389, 3.678, 23.305], [5.182, -0.204, 21.753], [6.498, 3.372, 17.613], [9.377, 1.231, 16.547], [6.891, 7.676, 24.886], [2.761, 0.554, 18.794], [2.809, 4.678, 14.919], [5.135, 3.722, 25.26], [8.636, 3.723, 25.261], [8.374, 2.277, 21.543], [6.89, 0.954, 23.499], [5.488, 4.756, 21.543], [8.642, 6.531, 25.311], [5.139, -0.159, 23.786], [8.563, 9.902, 21.765], [6.912, 3.656, 19.628], [3.389, 3.677, 23.301], [6.498, 2.905, 21.435], [7.47, 5.556, 20.153], [1.638, -0.158, 23.784], [8.715, 4.942, 21.548], [5.139, 5.092, 23.787], [5.139, 8.971, 25.259], [8.638, -0.158, 23.786], [6.889, 3.676, 23.303], [2.936, 5.78, 19.41], [3.779, 1.46, 17.175], [1.638, 8.972, 25.257], [4.735, 2.138, 20.928], [8.88, 6.034, 18.857], [3.39, 8.926, 23.302], [10.39, 2.427, 24.887], [3.47, 0.567, 20.743], [1.639, 5.092, 23.787], [1.638, 6.531, 25.311], [8.11, 1.859, 14.912], [4.137, 8.292, 15.336], [4.049, 2.812, 14.232], [2.77, 3.035, 18.079], [4.977, 9.359, 19.542], [6.629, 8.053, 17.717], [4.298, 4.15, 12.02], [7.82, 10.287, 16.77], [9.698, 4.367, 17.57], [2.735, 5.07, 17.227], [4.591, 10.053, 16.745], [0.325, 5.577, 14.226], [5.449, 10.52, 14.002], [7.568, 10.207, 14.551], [0.293, 2.593, 16.995], [1.183, 0.628, 14.008], [8.268, 2.579, 17.617], [3.877, 6.886, 16.979], [10.547, 8.175, 19.919], [7.665, 9.782, 19.434], [6.145, 5.421, 18.003], [0.73, 6.002, 19.822], [8.429, 5.983, 13.263], [10.05, -0.1, 15.071], [10.389, 0.167, 17.969], [3.34, 4.044, 20.896], [0.841, 5.659, 17.676], [9.893, 7.486, 14.205], [8.369, 3.836, 14.219], [4.732, 7.151, 18.97], [9.144, 8.693, 18.087]]}, "run_times": ["melt and quench of 2 cells with the learned potential PET-MAD, 64 runs (174 atoms): 2,977 to 5,186 s each on 4 vCPUs (AMD EPYC, Intel Xeon).", "r²SCAN relaxation in VASP, 128 runs (174 atoms): 2,202 to 7,858 s each on 16 vCPUs (AMD EPYC, Intel Xeon).", "HSE06 single point in VASP, 4 runs (174 atoms): 1,638 to 2,605 s each on 16 vCPUs (AMD EPYC, Intel Xeon)."]}